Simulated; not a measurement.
{"title": "SiHCl* → Si* + HCl(g), bridging the two atoms of one dimer (Si and Si) on otherwise H-covered Si(001)-2×1", "sort": "elimination from an adsorbed fragment", "process": "epitaxy on Si from the vapour, or its doping, pretreatment or contamination", "equation": "SiHCl* → Si* + HCl(g)", "surface": "H-covered Si(001)-2×1: rows of dimers, eight to a cell. Each dangling bond bears H, except at the reacting site. The site is the two atoms of one dimer (Si and Si), which the group bridges. In the equation, * marks a group on the surface.", "series": [{"series": "elimination from an adsorbed fragment, as the reaction changes (crystal: Si; face: (001)-2×1; cover of the other sites: H; bridging the two atoms of one dimer (Si and Si))", "what_changes": "the reaction", "here": "SiHCl* → Si* + HCl(g)"}, {"series": "elimination from an adsorbed fragment, as the cover of the other sites changes (reaction: SiHCl* → Si* + HCl(g); crystal: Si; face: (001)-2×1; bridging the two atoms of one dimer (Si and Si))", "what_changes": "the cover of the other sites", "here": "H"}, {"series": "elimination from an adsorbed fragment, as the crystal changes (reaction: SiHCl* → Si* + HCl(g); face: (001)-2×1; cover of the other sites: H; site: the two atoms of one dimer, bridged)", "what_changes": "the crystal", "here": "Si, bridging the two atoms of one dimer (Si and Si)"}, {"series": "elimination from an adsorbed fragment, as the site changes (reaction: SiHCl* → Si* + HCl(g); crystal: Si; face: (001)-2×1; cover of the other sites: H)", "what_changes": "the site", "here": "bridging the two atoms of one dimer (Si and Si)"}, {"series": "elimination from an adsorbed fragment, as the top layers change (reaction: SiHCl* → Si* + HCl(g); crystal: Si; face: (001)-2×1; cover of the other sites: H; site: the two atoms of one dimer, bridged)", "what_changes": "the top layers", "here": "the crystal's own, bridging the two atoms of one dimer (Si and Si)"}], "method": {"slab": "The slab has 7 atomic layers, and was built at the bulk's r²SCAN+rVV10 lattice constants. Its lowest two layers are held, as is the underside's ending of H. The top's reconstruction and cover were chosen, and weren't tested against others. For this record DFT relaxed all but the 64 held atoms of the slab's 161 (Si₁₁₃H₄₇Cl), in a periodic cell of 15.37 by 15.37 Å at 90° (2.36 nm²) that is 25 Å high.", "dft": "Plane-wave PAW DFT in our DFT code, with a cutoff of 510 eV (around which the plane waves fade out), the single k-point (0.25, 0.25), Gaussian smearing of 0.02 eV and a dipole correction. Each gas is one molecule in a box, at the same cutoff. Structures were converged on r²SCAN+rVV10's own forces, to 0.03 eV/Å unless a doubt says otherwise, by our optimiser, in which a learned potential only chooses the next point. Each energy is then a single point with a search for lower electronic states, magnetic ones included. The values in HSE06-D3(BJ), rev-vdW-DF2 and RPBE are such single points on r²SCAN+rVV10's structures, and not those methods' own minima or saddles. RPBE has no dispersion term, so can put a state that dispersion binds, as it does a large adsorbed molecule, far too high.", "search": "Paths were searched with the potential PET-MAD (PET-MAD-S 1.6, learned from r²SCAN without spin), with D3(BJ) added. From 1 choice of reacting atoms it relaxed 97 poses with the bonds half made, tried to climb from 3 of them to saddles, and drove the bonds from 10 other starts, and found 13 paths, repeats included. One of the lowest paths was then tried in DFT. Each saddle has a negative curvature in DFT, and was followed down on both sides. A lower path, or another reaction altogether, may exist.", "clusters": "A value “on a cluster” is the slab's in HSE06-D3(BJ), plus the named method's less HSE06-D3(BJ)'s on H5ClSi3, which is cut from each structure around the reacting atoms, with H on its 4 cut bonds. A gas is its own cluster. Those runs are our DFT code's, all-electron and scalar-relativistic, with the functionals in x2c-TZVPPall with added diffuse functions, and with no counterpoise correction. CCSD(T) is on restricted Hartree–Fock orbitals, with a frozen core and frozen natural orbitals, in x2c-TZVPPall, and MP2 adds the step to x2c-QZVPPall with diffuse functions, without extrapolating. Whatever the cluster leaves out, such as most of a molecule's binding by dispersion, stays the hybrid's. As a test of the cut, the change from r²SCAN+rVV10 to HSE06-D3(BJ) in the barrier differs by 0.00 eV between cluster and slab, or 0% of that value.", "zero_point_terms": "They are harmonic, from the vibrations of 5 atoms at and around the reacting bonds, with all the others held. Each is for r²SCAN+rVV10's own states, and needn't suit a method whose value is between others.", "warnings": "The optimiser's points go through the program's interface for dynamics, which can warn of a trajectory's energy whenever the search jumps to an unrelated structure. A real change of electronic state at a given structure shows against its single point, and is then listed as a doubt."}, "known_errors": ["This sort of step hasn't been checked against measurements. Where 17 of our saddles' energies from the gas were set against experiments, mostly for small molecules on silicon and metals, r²SCAN+rVV10 was off by 0.38 eV on average (70% of their mean size), and too low in 16. On the same structures the error was 0.30 eV (55%) in rev-vdW-DF2, 0.28 eV (51%) in RPBE.", "In 94 random steps of this kind, a second search with two to four times the tries found a path more than 0.1 eV lower, or one with no barrier, in 6, where barriers averaged 1.0 eV. Six slower ones hadn't ended, and neither search can find a mechanism that wasn't among its routes.", "On our structures, mostly of non-metals, VASP's single points repeated 133 of r²SCAN+rVV10's barriers to 0.008 eV on average (1% of their mean size), and 159 reaction energies to 0.012 eV (1%). A finer k-mesh moved such values by under 0.01 eV on average (under 1%), and by 0.17 eV at most.", "Energies are electronic ones, extrapolated to no smearing, with no zero-point, thermal or entropy terms and no spin–orbit coupling. They hold for this slab and coverage, and the slab's size wasn't varied for this case."], "reacting_bonds": {"site_and_mechanism": "the group's Cl leaves with one of its own H atoms", "bonds_to_form": ["Cl160–H161"], "bonds_to_break": ["Si159–Cl160", "Si159–H161"]}, "outcome": "One saddle was found on the path.", "values": [{"quantity": "barrier", "definition": "The energy of the saddle less that of the surface before the step.", "eV": {"r²SCAN+rVV10": 2.63, "CCSD(T) on a cluster": 2.76, "HSE06-D3(BJ)": 2.62, "rev-vdW-DF2": 2.39, "RPBE": 2.39, "ωB97M-V on a cluster": 2.76}, "agreement": "The slab's 3 methods with dispersion span 0.24 eV, or 9% of r²SCAN+rVV10's value.", "zero_point_term_to_add_eV": {"r²SCAN+rVV10": -0.12}}, {"quantity": "reverse barrier", "definition": "The energy of the saddle less that of the path's end.", "eV": {"r²SCAN+rVV10": 0.2, "CCSD(T) on a cluster": 0.48, "HSE06-D3(BJ)": 0.28, "rev-vdW-DF2": 0.24, "RPBE": 0.28, "ωB97M-V on a cluster": 0.48}, "agreement": "The slab's 3 methods with dispersion span 0.08 eV, or 40% of r²SCAN+rVV10's value.", "zero_point_term_to_add_eV": {"r²SCAN+rVV10": -0.06}}, {"quantity": "reaction energy", "definition": "The energy of the products apart less that of the surface before the step. It's negative where the step releases energy. The surface after was relaxed from this path's end, and may not be in its lowest form.", "eV": {"r²SCAN+rVV10": 2.57, "CCSD(T) on a cluster": null, "HSE06-D3(BJ)": 2.53, "rev-vdW-DF2": 2.25, "RPBE": 2.02, "ωB97M-V on a cluster": 2.44}, "agreement": "The slab's 3 methods with dispersion agree on the sign, and span 0.32 eV, or 12% of r²SCAN+rVV10's value. RPBE, without dispersion, has the same sign as r²SCAN+rVV10.", "zero_point_term_to_add_eV": {"r²SCAN+rVV10": -0.08}}, {"quantity": "reaction energy before anything leaves", "definition": "The energy of the path's end less that of the surface before the step.", "eV": {"r²SCAN+rVV10": 2.42, "CCSD(T) on a cluster": 2.29, "HSE06-D3(BJ)": 2.34, "rev-vdW-DF2": 2.14, "RPBE": 2.11, "ωB97M-V on a cluster": 2.28}, "agreement": "The slab's 3 methods with dispersion agree on the sign, and span 0.28 eV, or 12% of r²SCAN+rVV10's value. RPBE, without dispersion, has the same sign as r²SCAN+rVV10.", "zero_point_term_to_add_eV": {"r²SCAN+rVV10": -0.06}}, {"quantity": "desorption energy of what leaves", "definition": "The energy of the products apart less that of the path's end. It includes the surface's relaxation afterwards, and no barrier to it was searched for.", "eV": {"r²SCAN+rVV10": 0.15, "CCSD(T) on a cluster": null, "HSE06-D3(BJ)": 0.18, "rev-vdW-DF2": 0.11, "RPBE": -0.09, "ωB97M-V on a cluster": 0.16}, "agreement": "The slab's 3 methods with dispersion agree on the sign, and span 0.07 eV, or 47% of r²SCAN+rVV10's value. RPBE, without dispersion, has the opposite sign to r²SCAN+rVV10.", "zero_point_term_to_add_eV": {"r²SCAN+rVV10": -0.02}}], "rate_constants": {"about": "log₁₀ of rates in s⁻¹ over one saddle at one site, by harmonic transition-state theory. Each takes its method's energies, and r²SCAN+rVV10's quantum vibrations of the atoms that the zero-point terms cover, with those under 50 cm⁻¹ raised to that. The spread is that of the methods with dispersion. It isn't the whole error, since tunnelling, other paths, anharmonic motion and the other atoms' entropy are left out. None is given where a barrier is too low for the theory, or from a molecule that the method binds by under 3kT. They haven't been checked against measurements, and aren't rates of growth or etching.", "tables": [{"of": "From the surface before the step over the saddle.", "rates": [{"celsius": 400, "log10_per_second": {"r²SCAN+rVV10": -5.2, "CCSD(T) on a cluster": -6.3, "HSE06-D3(BJ)": -5.2, "rev-vdW-DF2": -3.4, "RPBE": -3.4, "ωB97M-V on a cluster": -6.2}, "spread_in_decades": 2.9}, {"celsius": 600, "log10_per_second": {"r²SCAN+rVV10": -0.8, "CCSD(T) on a cluster": -1.6, "HSE06-D3(BJ)": -0.8, "rev-vdW-DF2": 0.6, "RPBE": 0.6, "ωB97M-V on a cluster": -1.6}, "spread_in_decades": 2.2}, {"celsius": 800, "log10_per_second": {"r²SCAN+rVV10": 2.0, "CCSD(T) on a cluster": 1.3, "HSE06-D3(BJ)": 2.0, "rev-vdW-DF2": 3.1, "RPBE": 3.1, "ωB97M-V on a cluster": 1.3}, "spread_in_decades": 1.8}, {"celsius": 1000, "log10_per_second": {"r²SCAN+rVV10": 3.9, "CCSD(T) on a cluster": 3.3, "HSE06-D3(BJ)": 3.9, "rev-vdW-DF2": 4.8, "RPBE": 4.8, "ωB97M-V on a cluster": 3.3}, "spread_in_decades": 1.5}]}]}, "notes": ["CCSD(T) on a cluster gave no energy for the surface after the step. Its T₁ diagnostic of 0.025 is too large for one reference to be trusted."], "states": {"about": "All of these are r²SCAN+rVV10's, unless a key names another method. An atom's number is its place in the cell, and a bonded neighbour is any atom within about 1.3 times the sum of the covalent radii, which at a saddle can be a mere contact. Energies count from the surface before the step, with any arriving gas far away. An imaginary wavenumber is from DFT's curvature along a direction that the optimiser's model gave, so its size is a lower limit. Stiff vibrations are the harmonic ones above 1300 cm⁻¹, of the atoms around the reacting bonds alone. Bader's charges are left out where their basins were doubtful, and on a slab with covalent bonds between like atoms, where their signs can mislead. Löwdin's are on another scale, and are too positive by the electrons that their orbitals miss, as their mean shows. A slab's gap and edges are those of the whole thin slab at its k-points, surface states and underside included, so they aren't the material's own. Those points omit Γ, so they can overstate even the slab's gap, and serve only to compare states. Where a molecule has no bound empty level, its LUMO is a state of its box. The dipole is the whole cell's, and is positive where its positive end is on top.", "in_order": [{"state": "the surface before the step", "is": "a minimum", "energy_eV": 0.0, "lengths_Å": {"Cl160–H161": 2.92, "Si159–Cl160": 2.06, "Si159–H161": 1.48}, "stiff_vibrations_per_cm": [2192], "bonded_neighbours_Å": {"Si159": "H161 1.48, Cl160 2.06, Si12 2.31, Si11 2.31", "Cl160": "Si159 2.06", "H161": "Si159 1.48"}, "loewdin_charges_e": {"Si159": 0.54, "Cl160": -0.22, "H161": -0.05, "mean of all atoms": 0.04}, "gap_eV": {"r²SCAN+rVV10": 1.93, "HSE06-D3(BJ)": 2.35}, "band_edges_from_the_vacuum_eV": {"r²SCAN+rVV10": {"highest_filled": -5.39, "lowest_empty": -3.46}, "HSE06-D3(BJ)": {"highest_filled": -5.61, "lowest_empty": -3.26}}, "dipole_e_Å": 0.13}, {"state": "the path's start", "is": "a minimum", "energy_eV": 0.0, "lengths_Å": {"Cl160–H161": 2.91, "Si159–Cl160": 2.06, "Si159–H161": 1.48}}, {"state": "the saddle", "is": "a saddle", "energy_eV": 2.63, "lengths_Å": {"Cl160–H161": 1.45, "Si159–Cl160": 2.63, "Si159–H161": 1.79}, "angles_deg": {"Si159–Cl160–H161": 40, "Si159–H161–Cl160": 108}, "imaginary_wavenumber_per_cm": 419, "stiff_vibrations_per_cm": [1450], "bonded_neighbours_Å": {"Si159": "H161 1.79, Si12 2.34, Si11 2.34, Cl160 2.63", "Cl160": "H161 1.45, Si159 2.63", "H161": "Cl160 1.45, Si159 1.79"}, "loewdin_charges_e": {"Si159": 0.17, "Cl160": -0.15, "H161": 0.18, "mean of all atoms": 0.04}, "gap_eV": {"r²SCAN+rVV10": 1.11, "HSE06-D3(BJ)": 1.54}, "dipole_e_Å": 0.18}, {"state": "the path's end", "is": "a minimum", "energy_eV": 2.42, "lengths_Å": {"Cl160–H161": 1.28, "Si159–Cl160": 2.93, "Si159–H161": 3.29}, "stiff_vibrations_per_cm": [2935], "bonded_neighbours_Å": {"Si159": "Si11 2.31, Si12 2.31", "Cl160": "H161 1.28", "H161": "Cl160 1.28"}, "loewdin_charges_e": {"Si159": 0.07, "Cl160": -0.08, "H161": 0.29, "mean of all atoms": 0.04}, "gap_eV": {"r²SCAN+rVV10": 1.07, "HSE06-D3(BJ)": 1.48}, "dipole_e_Å": 0.61}, {"state": "the surface after the step", "is": "a minimum", "bonded_neighbours_Å": {"Si159": "Si11 2.29, Si12 2.29"}, "loewdin_charges_e": {"Si159": 0.08, "mean of all atoms": 0.04}, "gap_eV": {"r²SCAN+rVV10": 1.06, "HSE06-D3(BJ)": 1.47}, "band_edges_from_the_vacuum_eV": {"r²SCAN+rVV10": {"highest_filled": -5.04, "lowest_empty": -3.97}, "HSE06-D3(BJ)": {"highest_filled": -5.21, "lowest_empty": -3.74}}, "dipole_e_Å": 0.17}, {"state": "the leaving gas", "is": "a molecule of HCl", "lengths_Å": {"Cl160–H161": 1.28}, "stiff_vibrations_per_cm": [2971], "bonded_neighbours_Å": {"Cl160": "H161 1.28", "H161": "Cl160 1.28"}, "loewdin_charges_e": {"Cl160": -0.19, "H161": 0.28, "mean of all atoms": 0.05}, "homo_lumo_gap_eV": {"r²SCAN+rVV10": 7.77, "HSE06-D3(BJ)": 8.29}}]}, "structures": {"about": "Positions in Å of the reacting groups and the atoms that hold them, with the vacuum along +z. The slab is periodic in its plane, so two bonded atoms may be printed a cell apart. The minima and saddles are r²SCAN+rVV10's.", "the path's start": "Si11 8.38 7.68 14.89; Si12 10.84 7.68 14.89; Si159 9.61 7.60 16.85; Cl160 9.61 9.19 18.16; H161 9.61 6.33 17.62", "the saddle": "Si11 8.40 7.68 14.90; Si12 10.82 7.68 14.90; Si159 9.61 7.30 16.86; Cl160 9.61 9.56 18.20; H161 9.61 8.14 18.45", "the path's end": "Si11 8.35 7.69 14.96; Si12 10.87 7.69 14.96; Si159 9.61 6.91 16.74; Cl160 9.58 9.29 18.45; H161 9.67 8.63 19.55"}, "run_times": ["relaxations with the learned potential PET-MAD and D3(BJ) (161 atoms): 40 s on 8 vCPUs (AMD EPYC).", "search for the step's paths with the learned potential PET-MAD and D3(BJ) (161 atoms): 731 s on 16 vCPUs (AMD EPYC).", "r²SCAN+rVV10 relaxation in our DFT code, with the learned potential PET-MAD choosing the steps, 2 runs (159 to 161 atoms): 79 to 125 s each on 16 vCPUs (AMD EPYC).", "r²SCAN+rVV10 single point in our DFT code, with a search for lower electronic states, 6 runs (159 to 161 atoms): 145 to 1,395 s each on 16 vCPUs (AMD EPYC, Intel Xeon).", "r²SCAN+rVV10 search for saddles and their ends in our DFT code, with the learned potential PET-MAD choosing the steps (161 atoms): 749 s on 16 vCPUs (AMD EPYC).", "r²SCAN+rVV10 relaxation of a molecule in our DFT code, with the learned potential PET-MAD choosing the steps (2 atoms): 19 s on 8 vCPUs (AMD EPYC).", "r²SCAN+rVV10 single point of a molecule in our DFT code, with a search for lower electronic states (2 atoms): 18 s on 8 vCPUs (AMD EPYC).", "rev-vdW-DF2 single point of a molecule in our DFT code, with a search for lower electronic states (2 atoms): 10 s on 8 vCPUs (AMD EPYC).", "RPBE single point of a molecule in our DFT code, with a search for lower electronic states (2 atoms): 6 s on 8 vCPUs (AMD EPYC).", "HSE06-D3(BJ) single point of a molecule in our DFT code, with a search for lower electronic states (2 atoms): 10 s on 8 vCPUs (AMD EPYC).", "rev-vdW-DF2 single point in our DFT code, with a search for lower electronic states (161 atoms): 107 s on 16 vCPUs (AMD EPYC).", "RPBE single point in our DFT code, with a search for lower electronic states (161 atoms): 68 s on 16 vCPUs (AMD EPYC).", "HSE06-D3(BJ) single point in our DFT code, with a search for lower electronic states (161 atoms): 18 s on one H200.", "rev-vdW-DF2 single points on 3 structures in our DFT code, with a search for lower electronic states (161 atoms): 265 s on 16 vCPUs (AMD EPYC).", "RPBE single points on 3 structures in our DFT code, with a search for lower electronic states (161 atoms): 253 s on 16 vCPUs (AMD EPYC).", "HSE06-D3(BJ) single points on 3 structures in our DFT code, with a search for lower electronic states (161 atoms): 61 s on one H200.", "r²SCAN+rVV10 force constants by finite differences in our DFT code, 4 runs (159 to 161 atoms): 255 to 439 s each on 16 vCPUs (AMD EPYC).", "r²SCAN+rVV10 force constants by finite differences in our DFT code (2 atoms): 19 s on 8 vCPUs (AMD EPYC).", "single points of a molecule or a capped cluster in HSE06-D3(BJ), ωB97M-V, r²SCAN+rVV10, in a triple-zeta basis, in our DFT code, 5 runs (2 to 9 atoms): 3 to 5 s each on 8 vCPUs (AMD EPYC).", "CCSD(T) of a molecule or a capped cluster in a triple-zeta basis, with MP2 in a quadruple-zeta one, in our DFT code, 5 runs (2 to 9 atoms): 3 to 26 s each on 8 vCPUs (AMD EPYC)."]}